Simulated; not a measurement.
{"formula": "Na4GaCr3O8", "space_group": "R-3m", "property": "refractive index and optical absorption", "method": {"name": "r²SCAN+U by independent particles, moved to HSE06's gap, without excitons, local fields, phonons or spin–orbit coupling", "program": "dft", "known_error": "We have no test on magnets, and in our tests on 54 other crystals with direct gaps over 1.2 eV, it missed the refractive index measured below the gap by 3% on average."}, "notes": ["In a magnet one shift for all transitions is crude, and those within an ion's own shell, which colour many such crystals, are missing. Its magnetic order, with its orbitals, has less symmetry than the given structure, and so adds to any difference between polarisations. Domains, or warmth, would average that part out.", "The onsets share the error of HSE06's gap. In our tests on 44 magnetic insulators of 3d metals, HSE06 missed the measured gap, mostly an edge of absorption, by 0.7 eV on average, and was usually too wide.", "The remaining notes are on the crystal's structure and ground state.", "In our tests on oxides, the gap in r²SCAN with a U missed measured ones by 0.5 eV on average, and was about as often too wide as too narrow.", "r²SCAN+U can choose the wrong magnetic order, or give one to a crystal that really has none."], "caution": "Some of these results are doubtful; see the notes after them.", "values": {"refractive_index_at_long_wavelengths": 1.89, "electronic_permittivity": 3.59, "refractive_index_at_589_nm": 1.93, "refractive_index_at_589_nm_by_polarisation": {"across c": 1.97, "along c": 1.83}, "birefringence_at_long_wavelengths": 0.13, "birefringence_at_589_nm": 0.142, "abbe_number": 38, "onset_of_direct_absorption_at_1_per_μm_eV": 5.22, "onset_above_band_gap_eV": 0.28, "onset_of_direct_absorption_at_10_per_μm_eV": 5.49, "direct_absorption_at_589_nm_per_μm": 0, "efficiency_of_an_ideal_solar_cell_0.5_μm_thick_by_direct_absorption_percent": 0.0}, "structure": {"cell": {"a": 5.962, "c": 15.888}, "sites": [["Na", "3a", 0, 0, 0], ["Na", "9e", 0.5, 0, 0], ["Ga", "3b", 0, 0, 0.5], ["Cr", "9d", 0.5, 0, 0.5], ["O", "6c", 0, 0, 0.2329], ["O", "18h", 0.1663, 0.8337, 0.5662]], "relaxed_in": "r²SCAN+U (U = 1 eV on Cr)", "starting_structure": "a calculated one from the Alexandria database"}, "ground_state": {"method": "r²SCAN+U", "program": "dft", "energy_above_hull_meV_per_atom": 6, "magnetic_order": "antiferromagnetic", "kind_of_order_is_decided_in_this_method": false}, "notes_on_the_results": {"notes": ["Every transition is moved up by 1.52 eV, which makes the least direct gap 4.95 eV, as in HSE06. That is also its band gap, to within 0.02 eV. The calculated cell, of 32 atoms, is nearly 8 copies of a smaller one, whose bands it folds together, so the least direct gap here may be an indirect gap of that smaller cell.", "The transition across r²SCAN+U's least direct gap is forbidden or nearly so: its Kane energy 2|p|²/m is under 0.01 eV. The first transition at that point whose mean Kane energy is 1 eV or more lies 1.63 eV higher.", "Some polarisation reaches 1 per μm at 5.20 eV, and at 5.30 eV all of them do, a spread of 0.10 eV. By axis, it is first reached at 5.21 eV across c and 5.28 eV along c.", "Up to 12 eV, the mean ε₂, smoothed by 0.1 eV, has peaks of 1.3 at 5.8 eV, 5.4 at 7.9 eV and 5.9 at 8.5 eV.", "The order of its spins splits polarisations that the given structure makes alike, so the spread of the onsets is unsure, and the birefringence may owe something to that order.", "The remaining notes are on the crystal's structure and ground state.", "The magnetic order is undecided, since the lowest states are too close to rank with confidence.", "In its magnetic order, a distortion shifts atoms by up to 0.01 Å, which is averaged out in the structure that is given."]}, "run_times": {"this_property": ["HSE06 single point with band energies (32 atoms, 18 k-points, bands at 7 k-points, spin-polarised): 2.9 min on 16 vCPUs (Intel Xeon).", "r²SCAN+U single point with independent-particle optics (32 atoms, 160 k-points, 248 bands, k·p interpolation between the k-points, spin-polarised): 1.8 min on 16 vCPUs (AMD EPYC).", "r²SCAN+U single point with independent-particle optics (32 atoms, 160 k-points, 1 k-point for the optics, 76 empty bands, spin-polarised): 74 s on 16 vCPUs (AMD EPYC).", "Together these used 95 vCPU-minutes."]}}